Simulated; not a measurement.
{"series": "Ions by the loss of CF3 from GaMeₙ(CF3), in the gas", "what_changes": "the number of Me ligands, n", "about": "These values are gathered from the members' own records, and the series may have further members that aren't given here. A pair of members is compared in the methods that have both. The methods disagree on it if two put it in opposite orders, each by more than any stated margin, and it's otherwise too close to tell if one is within that margin. Signs are counted likewise. A percentage is null where the mean size is within the margin. Agreement between methods doesn't show that they're right.", "quantities": [{"quantity": "the threshold at 0 K of dissociative attachment, with the electron on what is lost, in eV", "methods_and_checks": ["A threshold is the least energy that an electron has to bring for the parts at rest, with no barrier or resonance calculated, and a negative one means that the step gives out energy. Single points in PySCF, in a triple-zeta basis with diffuse functions (quadruple zeta for CCSD(T)), on ωB97X-D3(BJ) structures, with a shared spin–orbit shift and, unless the value is vertical, zero-point energy. A member may never have been made. Each ion has the lowest form that any start reached. Other isomers weren't searched for, and may lie lower. Thresholds of attachment aren't checked against measurements."], "members": [{"member": "e⁻ + Ga(CF3) → Ga + CF3⁻", "ωB97M-V": 1.0, "PBE0-D3(BJ)": 1.13, "r²SCAN-D4": 1.08, "B2GP-PLYP-D3(BJ)": 1.1, "CCSD(T)": 1.04}, {"member": "e⁻ + GaMe(CF3) → GaMe + CF3⁻", "ωB97M-V": -0.39, "PBE0-D3(BJ)": -0.1, "r²SCAN-D4": -0.05, "B2GP-PLYP-D3(BJ)": -0.25, "CCSD(T)": -0.36}, {"member": "e⁻ + GaMe2(CF3) → GaMe2 + CF3⁻", "ωB97M-V": 1.52, "PBE0-D3(BJ)": 1.62, "r²SCAN-D4": 1.55, "B2GP-PLYP-D3(BJ)": 1.6, "CCSD(T)": 1.6}], "agreement": {"margin": 0.05, "all methods": {"on_each_member's_sign": {"agree": 2, "disagree": 0, "too_close_to_tell": 1}, "on_each_pair's_order": {"agree": 3, "disagree": 0}}, "PBE0-D3(BJ) against ωB97M-V": {"on_each_member's_sign": {"agree": 3, "disagree": 0}, "on_each_pair's_order": {"agree": 3, "disagree": 0}, "mean_difference": 0.173, "mean_absolute_difference_as_percent_of_the_mean_size": 17.9, "mean_absolute_difference_in_changes_between_members_as_percent_of_their_mean_size": 9.9}, "r²SCAN-D4 against ωB97M-V": {"on_each_member's_sign": {"agree": 2, "disagree": 0, "too_close_to_tell": 1}, "on_each_pair's_order": {"agree": 3, "disagree": 0}, "mean_difference": 0.15, "mean_absolute_difference_as_percent_of_the_mean_size": 15.5, "mean_absolute_difference_in_changes_between_members_as_percent_of_their_mean_size": 16.2}, "B2GP-PLYP-D3(BJ) against ωB97M-V": {"on_each_member's_sign": {"agree": 3, "disagree": 0}, "on_each_pair's_order": {"agree": 3, "disagree": 0}, "mean_difference": 0.107, "mean_absolute_difference_as_percent_of_the_mean_size": 11.0, "mean_absolute_difference_in_changes_between_members_as_percent_of_their_mean_size": 3.1}, "CCSD(T) against ωB97M-V": {"on_each_member's_sign": {"agree": 3, "disagree": 0}, "on_each_pair's_order": {"agree": 3, "disagree": 0}, "mean_difference": 0.05, "mean_absolute_difference_as_percent_of_the_mean_size": 5.2, "mean_absolute_difference_in_changes_between_members_as_percent_of_their_mean_size": 2.6}}}, {"quantity": "the threshold at 0 K of dissociative ionisation, in eV", "methods_and_checks": ["A threshold is the least energy that an electron has to bring for the parts at rest, with no barrier or resonance calculated, and a negative one means that the step gives out energy. Single points in PySCF, in a triple-zeta basis with diffuse functions (quadruple zeta for CCSD(T)), on ωB97X-D3(BJ) structures, with a shared spin–orbit shift and, unless the value is vertical, zero-point energy. A member may never have been made. Each ion has the lowest form that any start reached. Other isomers weren't searched for, and may lie lower. The check that follows covers only the members that are marked as within it. On 16 measured thresholds of dissociative ionisation (of halomethanes, three hydrides and three carbonyls), ωB97M-V is off by a mean of 0.25 eV (2.1%), which passes the limit of 3% that was set beforehand, as do its trends."], "members": [{"member": "e⁻ + Ga(CF3) → Ga⁺ + CF3 + 2 e⁻", "ωB97M-V": 8.75, "PBE0-D3(BJ)": 8.67, "r²SCAN-D4": 8.74, "B2GP-PLYP-D3(BJ)": 8.7, "CCSD(T)": 8.78}, {"member": "e⁻ + GaMe(CF3) → GaMe⁺ + CF3 + 2 e⁻", "ωB97M-V": 9.26, "PBE0-D3(BJ)": 9.12, "r²SCAN-D4": 9.18, "B2GP-PLYP-D3(BJ)": 9.17, "CCSD(T)": 9.29}, {"member": "e⁻ + GaMe2(CF3) → GaMe2⁺ + CF3 + 2 e⁻", "ωB97M-V": 9.24, "PBE0-D3(BJ)": 9.02, "r²SCAN-D4": 9.05, "B2GP-PLYP-D3(BJ)": 9.13, "CCSD(T)": 9.32}], "agreement": {"margin": 0.05, "all methods": {"on_each_member's_sign": {"agree": 3, "disagree": 0}, "on_each_pair's_order": {"agree": 2, "disagree": 0, "too_close_to_tell": 1}}, "PBE0-D3(BJ) against ωB97M-V": {"on_each_member's_sign": {"agree": 3, "disagree": 0}, "on_each_pair's_order": {"agree": 2, "disagree": 0, "too_close_to_tell": 1}, "mean_difference": -0.147, "mean_absolute_difference_as_percent_of_the_mean_size": 1.6, "mean_absolute_difference_in_changes_between_members_as_percent_of_their_mean_size": 27.5}, "r²SCAN-D4 against ωB97M-V": {"on_each_member's_sign": {"agree": 3, "disagree": 0}, "on_each_pair's_order": {"agree": 2, "disagree": 0, "too_close_to_tell": 1}, "mean_difference": -0.0933, "mean_absolute_difference_as_percent_of_the_mean_size": 1.0, "mean_absolute_difference_in_changes_between_members_as_percent_of_their_mean_size": 35.3}, "B2GP-PLYP-D3(BJ) against ωB97M-V": {"on_each_member's_sign": {"agree": 3, "disagree": 0}, "on_each_pair's_order": {"agree": 2, "disagree": 0, "too_close_to_tell": 1}, "mean_difference": -0.0833, "mean_absolute_difference_as_percent_of_the_mean_size": 0.9, "mean_absolute_difference_in_changes_between_members_as_percent_of_their_mean_size": 11.8}, "CCSD(T) against ωB97M-V": {"on_each_member's_sign": {"agree": 3, "disagree": 0}, "on_each_pair's_order": {"agree": 2, "disagree": 0, "too_close_to_tell": 1}, "mean_difference": 0.0467, "mean_absolute_difference_as_percent_of_the_mean_size": 0.5, "mean_absolute_difference_in_changes_between_members_as_percent_of_their_mean_size": 9.8}}}, {"quantity": "the threshold at 0 K of dissociative attachment, with the electron on what remains, in eV", "methods_and_checks": ["A threshold is the least energy that an electron has to bring for the parts at rest, with no barrier or resonance calculated, and a negative one means that the step gives out energy. Single points in PySCF, in a triple-zeta basis with diffuse functions (quadruple zeta for CCSD(T)), on ωB97X-D3(BJ) structures, with a shared spin–orbit shift and, unless the value is vertical, zero-point energy. A member may never have been made. Each ion has the lowest form that any start reached. Other isomers weren't searched for, and may lie lower. Thresholds of attachment aren't checked against measurements."], "members": [{"member": "e⁻ + Ga(CF3) → Ga⁻ + CF3", "note": "One determinant may give only part of the spin–orbit lowering of the free Ga⁻, so thresholds that produce it may be too high.", "ωB97M-V": 2.66, "PBE0-D3(BJ)": 2.3, "r²SCAN-D4": 2.16, "B2GP-PLYP-D3(BJ)": 2.58, "CCSD(T)": 2.55}, {"member": "e⁻ + GaMe2(CF3) → GaMe2⁻ + CF3", "ωB97M-V": 2.38, "PBE0-D3(BJ)": 2.23, "r²SCAN-D4": 2.17, "B2GP-PLYP-D3(BJ)": 2.32, "CCSD(T)": 2.31}], "agreement": {"margin": 0.05, "all methods": {"on_each_member's_sign": {"agree": 2, "disagree": 0}, "on_each_pair's_order": {"agree": 0, "disagree": 0, "too_close_to_tell": 1}}, "PBE0-D3(BJ) against ωB97M-V": {"on_each_member's_sign": {"agree": 2, "disagree": 0}, "on_each_pair's_order": {"agree": 1, "disagree": 0}, "mean_difference": -0.255, "mean_absolute_difference_as_percent_of_the_mean_size": 10.1, "mean_absolute_difference_in_changes_between_members_as_percent_of_their_mean_size": 75.0}, "r²SCAN-D4 against ωB97M-V": {"on_each_member's_sign": {"agree": 2, "disagree": 0}, "on_each_pair's_order": {"agree": 0, "disagree": 0, "too_close_to_tell": 1}, "mean_difference": -0.355, "mean_absolute_difference_as_percent_of_the_mean_size": 14.1, "mean_absolute_difference_in_changes_between_members_as_percent_of_their_mean_size": 103.6}, "B2GP-PLYP-D3(BJ) against ωB97M-V": {"on_each_member's_sign": {"agree": 2, "disagree": 0}, "on_each_pair's_order": {"agree": 1, "disagree": 0}, "mean_difference": -0.07, "mean_absolute_difference_as_percent_of_the_mean_size": 2.8, "mean_absolute_difference_in_changes_between_members_as_percent_of_their_mean_size": 7.1}, "CCSD(T) against ωB97M-V": {"on_each_member's_sign": {"agree": 2, "disagree": 0}, "on_each_pair's_order": {"agree": 1, "disagree": 0}, "mean_difference": -0.09, "mean_absolute_difference_as_percent_of_the_mean_size": 3.6, "mean_absolute_difference_in_changes_between_members_as_percent_of_their_mean_size": 14.3}}}]}